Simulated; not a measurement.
{"formula": "Pd2Si", "space_group": "P-62m", "property": "the elastic constants, and the bulk, shear and Young's moduli, in a hybrid", "method": {"name": "small strains in a hybrid, starting from the crystal as relaxed in HSEsol", "program": "dft", "run_in": "HSEsol", "as_run": ["The DFT code strained the relaxed crystal in HSEsol. Its stresses are corrected for a coarse k-mesh by runs of r²SCAN. r²SCAN has next to no gap there, so that correction is rough."], "in_general": "The crystal is strained slightly along each independent direction, in the hybrid that relaxed it and its own magnetic order. Each cell's atoms are relaxed on a coarse k-mesh, and r²SCAN's change of stress on a fine one corrects for that, except in a magnetic or correlated insulator, or where a strain nearly closes r²SCAN's gap. The moduli are Hill's means at 0 K. The DFT code relaxes the crystal and each strained cell's atoms, and gives the stresses. Our own scripts combine them and fit the constants."}, "caution": "Some of these results are doubtful; see the notes after them.", "values": {"bulk_modulus_in_GPa": 213, "shear_modulus_in_GPa": 61, "Young's_modulus_in_GPa": 166}, "structure": {"cell": {"a": 6.402, "c": 3.465}, "sites": [["Pd", "3f", 0.3938, 0, 0], ["Pd", "3g", 0.7352, 0, 0.5], ["Si", "1a", 0, 0, 0], ["Si", "2d", "1/3", "2/3", 0.5]], "relaxed_in": "HSEsol", "starting_structure": "a measured one from the Crystallography Open Database"}, "notes_on_the_results": {"notes": ["The DFT code strained the relaxed crystal in HSEsol. Its stresses are corrected for a coarse k-mesh by runs of r²SCAN. r²SCAN has next to no gap there, so that correction is rough.", "Elastic constants in GPa (atoms relaxed under strains of about 2%, x along a and y in the plane of a and b): C₁₁ = 281, C₁₂ = 196, C₁₃ = 189, C₃₃ = 229, C₄₄ = 119.", "A polycrystal, by Hill's mean: bulk modulus 213 GPa, shear modulus 60.7 GPa, Young's modulus 166 GPa, Poisson's ratio 0.37. The crystal is so anisotropic that the mean is only a rough guide, since Reuss's and Voigt's bounds put the shear modulus between 51.0 and 70.5 GPa.", "With 200 k-points on the coarse mesh in place of 112, the bulk and shear moduli are 213 and 61.3 GPa, and single strains' stiffnesses move by up to 5%.", "Held at the hybrid's lattice and not its own, and with its atoms relaxed, r²SCAN gives a bulk modulus of 226 GPa and a shear modulus of 61.8 GPa."], "on_the_method": {"caveats": ["With 200 k-points on the coarse mesh in place of 112, the bulk and shear moduli are 213 and 61.3 GPa, and single strains' stiffnesses move by up to 5%."]}}, "run_times": {"this_calculation": ["r²SCAN relaxation in a fixed cell for the elastic constants, 5 runs (9 atoms, 1,377 k-points): from 25 s (4 steps) to 3.8 min (5 steps) on 16 vCPUs, summing to 7.5 min.", "HSEsol relaxation in a fixed cell for the elastic constants, 4 runs (9 atoms, 112 k-points): from 41 s (3 steps) to 3.8 min (4 steps) on 16 vCPUs, summing to 8.5 min.", "r²SCAN single point for the elastic constants, 10 runs (9 atoms): from 4 s (112 k-points) to 27 s (200 k-points) on 4 vCPUs, summing to 2.3 min.", "r²SCAN single point for the elastic constants, 2 runs (9 atoms, 1,377 k-points): 37 to 58 s each on 16 vCPUs (Intel Xeon).", "HSEsol single point for the elastic constants, 4 runs (9 atoms, 200 k-points): 35 to 77 s each on 16 vCPUs (AMD EPYC), summing to 3.8 min.", "Together these used 5.8 vCPU-hours."]}}